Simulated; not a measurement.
{"formula": "Ni2SbTe2", "space_group": "P6_3/mmc", "property": "vacancy", "of": {"defect": "Te vacancy", "charge": 0}, "method": {"name": "r²SCAN+rVV10 supercell, relaxed in a fixed cell", "program": "dft", "known_error": "In 25 pure metals the vacancy's energy was 0.3 eV from the measured one on average and up to 1.1 eV off; no alloy or metallic compound was checked, and of magnetic compounds only two oxides, whose O vacancies were 0.3 and 0.9 eV too high."}, "notes": ["It is in a supercell of 70 atoms that repeats every 10.3 Å.", "In the compound the chemical potential of Te is at most its element's, and wherever it is lower, the vacancy costs less by as much.", "The values leave out spin–orbit coupling."], "structure": {"cell": {"a": 3.889, "c": 15.902}, "sites": [["Ni", "4e", 0, 0, 0.1675], ["Sb", "2c", "1/3", "2/3", 0.25], ["Te", "4f", "1/3", "2/3", 0.5914]], "relaxed_in": "r²SCAN+rVV10", "starting_structure": "a measured one from the Crystallography Open Database"}, "values": {"formation_energy_with_its_atom_put_in_its_element_eV": 1.82, "the_same_with_no_atom_moved_eV": 2.12, "element_as": "trigonal Te (space group P3_121)", "change_of_net_moment_muB": 0.0}, "ground_state": {"method": "r²SCAN+rVV10", "program": "dft", "energy_above_hull_meV_per_atom": 0, "magnetic_order": "none"}, "notes_on_the_results": {"notes": ["Relaxing moves the nearest atoms: 3 Ni by 0.11 Å outwards on average.", "A learned potential (PET-OMat) gave DFT its first guess, and found no other low minimum by pushing the atoms around this vacancy."]}, "run_times": {"this_property": ["The learned potential PET-OMat, relaxations of a supercell with a vacancy (69 atoms, 1 defect position): 30 s on 16 vCPUs (AMD EPYC).", "r²SCAN+rVV10 relaxation in a fixed cell, 2 runs (12 k-points, 4 steps): 98 s (69 atoms) and 1.8 min (70 atoms) on 16 vCPUs (AMD EPYC).", "r²SCAN+rVV10 single point, 5 runs: from 63 s (69 atoms, 12 k-points) to 8.0 min (69 atoms, 108 k-points) on 16 vCPUs (AMD EPYC), summing to 16 min.", "r²SCAN+rVV10 single point (10 atoms, 84 k-points): 28 s on 4 vCPUs (AMD EPYC).", "Together these used 5.2 vCPU-hours.", "Its runs, timed or not, include those on the perfect crystal, but not any shared ones behind its element's energy."]}}